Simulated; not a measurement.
{"material": "A monolayer of Al₂SeTe₂ (Se–Al–Te–Al–Te from the bottom), of α-In₂Se₃'s type", "series": ["Monolayers of α-In₂Se₃'s type, with X–Al–Te–Al–Te from the bottom: the element X changes", "Monolayers of α-In₂Se₃'s type, with Se–X–Te–X–Te from the bottom: the element X changes", "Monolayers of α-In₂Se₃'s type, with Se–Al–X–Al–Te from the bottom: the element X changes", "Monolayers of α-In₂Se₃'s type, with Se–Al–Te–Al–X from the bottom: the element X changes"], "method": "Plane-wave PAW DFT in VASP, with static nuclei and a dipole correction, for a free-standing layer. It's relaxed in r²SCAN+rVV10 at 500 eV and 9×9 k-points, and everything is relaxed again in each of r²SCAN, PBEsol and LDA. In r²SCAN+rVV10, r²SCAN, PBEsol and LDA, in which some of its forms have small gaps, the energies of its path and forms are instead from single points on those structures, with 18×18 k-points. The search's forms have no such points. The polar form's lattice is relaxed. HSE06 gives single points on the r²SCAN+rVV10 structures, at 350 eV and 6×6 k-points. Levels are generalised Kohn–Sham ones, on the mesh and the lines of symmetry, or for HSE06 on its mesh and at the main method's edges and valleys. Spin–orbit coupling is left out unless it's named, and starts with spin were tried in r²SCAN+rVV10. The layer's type of structure is assumed, and it may never have been made in that form. The polar form is tested by shaking it and relaxing it again without symmetry, in one cell. A reversal is the same in every cell, on the polar form's lattice. Its path is a climbing-image elastic band without symmetry, by way of the lowest of several forms that lie midway between the polarities. Any other of those that lies under that band's top gets a band too, and the lowest top, to within 1%, is the barrier. It's tested for a lower way beside it, by its curvatures or, if it's a midway form, by a shake. HSE06's barrier is only the highest of its energies at the summits and wells of r²SCAN+rVV10's path, and not its own saddle's. Real layers switch by nuclei and moving walls, so the barrier gives no coercive field or Curie temperature. Where a gap is closed, or so small that the smearing lets charge cross it, those k-points are too few. So unless a doubt says otherwise, the levels there, and any step and moved electrons, are from single points with 30×30 k-points and a smearing of 0.01 eV. Those points aren't used for the structures, energies or paths. The FFT grids are set by hand, so that compared runs share them, and VASP warns wherever one is under its accurate size.", "definitions": "The cell is hexagonal, with 5 atoms. In the polar form the planes are stacked as AbBcA from the bottom, so that the lower metal is fourfold and the upper one sixfold, and reversal swaps those. The polar shift is the middle anion's height over the metals' mean. A metal counts as sixfold if its second distance to that anion is under 1.38 times its first, unless both metals' are over 1.3 times and they have slid over 0.3 of the lattice constant from the stacking AbCaB. The potential's step is the electrostatic potential in the vacuum above less that below, and so is positive where the dipole points up. An electron's vacuum level is that much higher below than above. The polarisation is the dipole per area, which is ε₀ times the step. The barrier is the top of the path over the polar form, with that form's lattice held.", "known_errors": ["Against measurements, r²SCAN+rVV10's mean absolute error, as a share of their mean, is 0.4% for lattice constants (16 values; 8% in changes between like cases, with 15 of 16 the right way; mark met); 21% for polar displacements in the types of NbOI₂ and CuInP₂S₆ (8 values, mostly too low; 33% in changes between like cases, with 5 of 5 the right way; mark missed); 5% for the metals' pairing in NbOI₂'s type (3 values, mostly too high; 16% in changes between like cases, with 3 of 3 the right way; mark met); and it's right on whether one cell is polar, antipolar or centred for 17 of 17 compounds (mark met). The marks are our own, and were set beforehand. Nearly all those measurements are of bulk crystals, and some at room temperature. They don't include the lattices of SnS, SnSe, GeS or GeSe, on which the methods differ far more.", "Polarisations and barriers weren't checked against measurements. In an early sample of these monolayers, r²SCAN+rVV10's barriers differ from the RPA's by 4.6% (4 cases, mostly above, and 8% at worst). A barrier depends steeply on the lattice. Repeats with other shakes and four times the search found no lower form, and moved the relaxed barriers by up to 0.2 meV a cell in SnS, GeSe and In₂Se₃, and 2.5 meV (0.9%) in CuInP₂S₆.", "In an early sample, Quantum ESPRESSO differs from VASP by 0.1% (2 cases, mostly below, and 0.8% at worst) in the polarisation, and 3.0% (2 cases, and 47% at worst) in the barrier. Each such percentage is the sum of the differences' sizes over the sum of the values'. A later case can differ by more than the sample's worst.", "Band edges and gaps weren't checked against measurements. These methods' gaps, HSE06's included, are usually under a free layer's quasiparticle gap."], "doubts": ["Some of these results are doubtful; see the notes after them."], "verdict": {"r²SCAN+rVV10": "The polar form is a local minimum.", "r²SCAN": "The polar form is a local minimum.", "PBEsol": "The polar form is a local minimum.", "LDA": "The polar form is a local minimum.", "methods_agree_on_whether_it_has_a_stable_polar_form": "yes", "lower_forms": "Another form, listed below or met on the path of reversal, lies under it by at least 10 meV a cell in r²SCAN+rVV10, 10 meV a cell in r²SCAN, 26 meV a cell in PBEsol and 26 meV a cell in LDA."}, "form_relaxed_from_a_polar_start": {"r²SCAN+rVV10": {"lattice_A": [3.96], "thickness_A": 6.68, "polar_shift_A": 0.408}, "r²SCAN": {"lattice_A": [3.975], "thickness_A": 6.68, "polar_shift_A": 0.408}, "PBEsol": {"lattice_A": [3.942], "thickness_A": 6.71, "polar_shift_A": 0.424}, "LDA": {"lattice_A": [3.916], "thickness_A": 6.67, "polar_shift_A": 0.42}, "r²SCAN+rVV10_bonds_A": ["Al: 3 Se at 2.51, 1 Te at 2.53", "Al: 3 Te at 2.68, 3 Te at 2.86"], "polarisation_pC_per_m": {"r²SCAN+rVV10": -12.4, "r²SCAN": -12.28, "PBEsol": -10.92, "LDA": -11.12, "HSE06": -12.5}, "potential's_step_V": {"r²SCAN+rVV10": -1.4, "r²SCAN": -1.387, "PBEsol": -1.233, "LDA": -1.256, "HSE06": -1.411}, "gap_eV": {"r²SCAN+rVV10": 0.543, "r²SCAN": 0.544, "PBEsol": 0.142, "PBEsol with spin–orbit coupling": 0.07, "LDA": 0.108, "HSE06": 0.758}, "valence_and_conduction_edges_against_the_vacuum_above_eV": {"r²SCAN+rVV10": [-5.545, -5.002], "r²SCAN": [-5.564, -5.02], "PBEsol": [-5.229, -5.087], "PBEsol with spin–orbit coupling": [-5.089, -5.018], "LDA": [-5.384, -5.275], "HSE06": [-5.728, -4.97]}, "their_places": {"r²SCAN+rVV10": ["0.22 of the way from Γ to M", "Γ"], "PBEsol with spin–orbit coupling": ["Γ", "Γ"], "HSE06": ["0.22 of the way from Γ to M", "Γ"]}}, "reversed_form_on_the_same_lattice": {"energy_meV_per_cell": {"r²SCAN+rVV10": 82.0, "r²SCAN": 78.0, "PBEsol": 75.5, "LDA": 77.0, "HSE06": 81.7}, "potential's_step_V": {"r²SCAN+rVV10": 1.766, "r²SCAN": 1.77, "PBEsol": 1.625, "LDA": 1.632, "HSE06": 1.776}, "r²SCAN+rVV10_bonds_A": ["Al: 3 Se at 2.56, 3 Te at 2.87", "Al: 1 Te at 2.53, 3 Te at 2.63"], "gap_eV": {"r²SCAN+rVV10": 1.252, "r²SCAN": 1.301, "PBEsol": 0.92, "PBEsol with spin–orbit coupling": 0.628, "LDA": 0.875, "HSE06": 1.565}, "valence_and_conduction_edges_against_the_vacuum_above_eV": {"r²SCAN+rVV10": [-4.345, -3.094], "r²SCAN": [-4.362, -3.061], "PBEsol": [-4.189, -3.269], "PBEsol with spin–orbit coupling": [-3.923, -3.295], "LDA": [-4.342, -3.467], "HSE06": [-4.525, -2.96]}, "their_places": {"r²SCAN+rVV10": ["Γ", "0.96 of the way from Γ to M"], "PBEsol with spin–orbit coupling": ["Γ", "0.92 of the way from Γ to M"], "HSE06": ["Γ", "0.96 of the way from Γ to M"]}}, "other_forms'_energies_on_that_lattice_meV_per_cell": {"with sixfold metals and the middle anion centred (AbCaB)": {"r²SCAN+rVV10": 238.16, "r²SCAN": 284.8, "PBEsol": 65.78, "LDA": 61.79, "HSE06": 284.39}, "polar, but stacked as AbBaC": {"r²SCAN+rVV10": -9.52, "r²SCAN": -9.69, "PBEsol": -6.13, "LDA": -6.21}, "with sixfold metals and the middle anion off-centre": {"PBEsol": -3.18, "LDA": -4.25}}, "other_forms'_energies_on_their_own_lattices_meV_per_cell": {"with sixfold metals and the middle anion centred (AbCaB)": {"r²SCAN+rVV10": 193.1, "r²SCAN": 239.37, "PBEsol": 3.14, "LDA": -0.49}, "with sixfold metals and the middle anion off-centre": {"r²SCAN+rVV10": 85.46, "r²SCAN": 114.24, "PBEsol": -26.21, "LDA": -25.66}, "polar, but stacked as AbBaC": {"r²SCAN+rVV10": -9.58, "r²SCAN": -9.74, "PBEsol": -6.23, "LDA": -6.32}, "with the polarity reversed": {"r²SCAN+rVV10": 81.77, "r²SCAN": 77.81, "PBEsol": 75.36, "LDA": 76.84}}, "reversal_with_the_lattice_held": {"barrier_meV_per_cell": {"r²SCAN+rVV10": 159.71, "r²SCAN": 173.64, "PBEsol": 116.84, "LDA": 118.36, "HSE06": 153.92}, "barrier_back_from_the_reversed_form_meV_per_cell": {"r²SCAN+rVV10": 77.73, "r²SCAN": 95.6, "PBEsol": 41.36, "LDA": 41.39}, "methods_agree_that_the_top_is_above_the_polar_form": "yes", "route": {"r²SCAN+rVV10": "Relaxed along its whole length. On part of it both metals are sixfold.", "r²SCAN": "Relaxed along its whole length. On part of it both metals are sixfold.", "PBEsol": "Relaxed along its whole length. On part of it both metals are sixfold. Another band has its top at 117.0 meV.", "LDA": "Relaxed along its whole length. On part of it both metals are sixfold. Another band has its top at 118.5 meV."}, "r²SCAN+rVV10_path": {"distance_over_all_atoms_A": [0.0, 0.37, 0.75, 1.27, 1.63, 2.03, 2.52, 2.9, 3.31, 3.61, 3.9, 4.24, 4.54, 4.93], "energy_meV_per_cell": [0.0, 10.1, 33.7, 72.3, 93.3, 103.6, 125.8, 151.7, 159.7, 152.9, 136.1, 111.3, 93.0, 82.0], "polar_shift_A": [0.41, 0.4, 0.37, 0.28, 0.22, 0.13, 0.0, -0.1, -0.2, -0.26, -0.32, -0.36, -0.38, -0.4], "potential's_step_V": [-1.4, -1.37, -1.27, -1.01, -0.79, -0.45, 0.21, 0.73, 1.13, 1.36, 1.53, 1.66, 1.73, 1.77], "bonds_at_the_top_A": ["Al: 1 Se at 2.48, 2 Se at 2.59, 1 Te at 2.82, 1 Te at 2.83, 1 Te at 3.26", "Al: 1 Te at 2.56, 3 Te at 2.64, 1 Te at 3.73, 1 Te at 3.75"], "largest_force_left_at_the_top_eV_per_A": 0.019}}, "other_forms_in_larger_cells": {"search": "The learned potential PET-MAD relaxed 96 shaken starts in cells of 1×1, 2×1, 1×2, 3×1 and 2×2, on the polar form's lattice. r²SCAN+rVV10 then roughly relaxed its lowest other forms, which can lead back to one that is listed above.", "r²SCAN+rVV10": [{"cell": "1×1", "energy_over_the_polar_form_meV_per_cell": -9.0, "space_group_within_0.1_A": "P3m1", "size_of_its_step_V": 1.36, "thickness_A": 6.68}]}, "r²SCAN+rVV10_structure_relaxed_from_a_polar_start": {"cell_A": [[3.4293, -1.9799, 0.0], [3.4293, 1.9799, 0.0], [0.0, 0.0, 21.0]], "fractional_positions": {"Se": "0.0000 0.0000 0.3408", "Al": "0.3333 0.3333 0.3897; 0.6667 0.6667 0.5921", "Te": "0.3333 0.3333 0.5103; 0.0000 0.0000 0.6591"}}, "notes_on_the_results": {"doubts": ["In PBEsol, PBEsol with spin–orbit coupling and LDA the gap of the relaxed form is under 0.15 eV, or closed (bands that overlap can show as a negative gap, or as a small positive one). So small a gap is rough, since the k-mesh and the smearing can move it by a few hundredths of an eV or more.", "In PBEsol and LDA the gap closes with no polar shift or at the top, so those energies depend more on the k-mesh."]}, "run_times": ["r²SCAN+rVV10 relaxation in VASP, 9 runs (5 atoms): 94 to 415 s each on 8 vCPUs (AMD EPYC, Intel Xeon).", "r²SCAN+rVV10 single point and bands in VASP, 2 runs (5 atoms): 57 to 166 s each on 16 vCPUs (AMD EPYC).", "r²SCAN+rVV10 relaxation in VASP, 11 runs (5 atoms): 245 to 1,285 s each on 16 vCPUs (AMD EPYC, Intel Xeon).", "r²SCAN+rVV10 elastic band in VASP, 2 runs (5 atoms): 1,983 to 1,996 s each on 32 vCPUs (AMD EPYC, Intel Xeon).", "r²SCAN+rVV10 single points in VASP, 8 runs (5 atoms): 42 to 79 s each on 16 vCPUs (AMD EPYC, Intel Xeon).", "r²SCAN+rVV10 single points in VASP, 20 runs (5 atoms): 68 to 310 s each on 32 vCPUs (AMD EPYC, Intel Xeon).", "r²SCAN relaxation in VASP, 8 runs (5 atoms): 59 to 271 s each on 8 vCPUs (AMD EPYC).", "r²SCAN single point and bands in VASP, 2 runs (5 atoms): 39 to 67 s each on 16 vCPUs (AMD EPYC).", "r²SCAN relaxation in VASP, 10 runs (5 atoms): 370 to 1,035 s each on 16 vCPUs (AMD EPYC, Intel Xeon).", "r²SCAN elastic band in VASP (5 atoms): 1,536 s on 32 vCPUs (Intel Xeon).", "r²SCAN single points in VASP, 8 runs (5 atoms): 41 to 66 s each on 16 vCPUs (AMD EPYC, Intel Xeon).", "r²SCAN single points in VASP, 20 runs (5 atoms): 62 to 277 s each on 32 vCPUs (AMD EPYC, Intel Xeon).", "PBEsol relaxation in VASP, 20 runs (5 atoms): 46 to 1,811 s each on 8 vCPUs (AMD EPYC, Intel Xeon).", "PBEsol single point and bands in VASP, 2 runs (5 atoms): 44 to 69 s each on 8 vCPUs (AMD EPYC).", "PBEsol single point and bands with spin–orbit coupling in VASP, 2 runs (5 atoms): 116 to 320 s each on 16 vCPUs (AMD EPYC).", "PBEsol single point and bands with spin–orbit coupling in VASP (5 atoms): 303 s on 32 vCPUs (AMD EPYC).", "PBEsol elastic band in VASP, 2 runs (5 atoms): 617 to 1,032 s each on 32 vCPUs (AMD EPYC).", "PBEsol single points in VASP, 8 runs (5 atoms): 22 to 71 s each on 8 vCPUs (AMD EPYC, Intel Xeon).", "PBEsol single points in VASP, 21 runs (5 atoms): 39 to 105 s each on 16 vCPUs (AMD EPYC, Intel Xeon).", "LDA relaxation in VASP, 20 runs (5 atoms): 45 to 1,853 s each on 8 vCPUs (AMD EPYC, Intel Xeon).", "LDA single point and bands in VASP, 2 runs (5 atoms): 47 to 62 s each on 8 vCPUs (AMD EPYC, Intel Xeon).", "LDA elastic band in VASP, 2 runs (5 atoms): 443 to 1,167 s each on 32 vCPUs (AMD EPYC, Intel Xeon).", "LDA single points in VASP, 8 runs (5 atoms): 20 to 69 s each on 8 vCPUs (AMD EPYC, Intel Xeon).", "LDA single points in VASP, 21 runs (5 atoms): 41 to 136 s each on 16 vCPUs (AMD EPYC, Intel Xeon).", "HSE06 single point in VASP, 4 runs (5 atoms): 132 to 187 s each on 32 vCPUs (AMD EPYC).", "r²SCAN+rVV10 single points with spin in VASP (5 atoms): 398 s on 16 vCPUs (Intel Xeon).", "r²SCAN+rVV10 single points with spin in VASP (5 atoms): 303 s on 8 vCPUs (AMD EPYC).", "a search for other forms with the learned potential PET-MAD (20 atoms): 91 s on 16 vCPUs (Intel Xeon).", "r²SCAN+rVV10 single points in VASP (5 atoms): 43 s on 8 vCPUs (AMD EPYC)."]}